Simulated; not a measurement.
{"formula": "Sc3Si", "space_group": "P4_2/n", "property": "vacancy", "of": {"defect": "Sc vacancy", "charge": 0}, "method": {"name": "r²SCAN supercell, relaxed in a fixed cell", "program": "dft", "known_error": "In 25 pure metals the vacancy's energy was 0.3 eV from the measured one on average and up to 1.1 eV off; no alloy or metallic compound was checked, and of magnetic compounds only two oxides, whose O vacancies were 0.3 and 0.9 eV too high."}, "notes": ["An element's sites are numbered in the order in which the structure lists them."], "caution": "The crystal's structure or ground state is in some doubt; see the notes after the results.", "values": {"formation_energy_with_its_atom_put_in_its_element_eV": null, "element_as": null, "change_of_net_moment_muB": null}, "structure": {"origin_choice": 2, "cell": {"a": 11.06, "c": 5.64}, "sites": [["Sc", "8g", 0.034, 0.5834, 0.2279], ["Sc", "8g", 0.1114, 0.2106, 0.0313], ["Sc", "8g", 0.1344, 0.6651, 0.7147], ["Si", "8g", 0.0484, 0.2006, 0.5341]], "relaxed_in": "r²SCAN", "starting_structure": "a calculated one from the Alexandria database"}, "ground_state": {"method": "r²SCAN", "program": "dft", "energy_above_hull_meV_per_atom": 36, "magnetic_order": "ferromagnetic", "kind_of_order_is_decided_in_this_method": false}, "notes_on_the_results": {"notes": ["Its energy isn't settled. It changes the moments of atoms over 5.0 Å away by up to 0.6 μB, so the supercell has left the crystal's magnetic state. In a supercell of 64 atoms that repeats every 11.3 Å, the calculation gave 1.96 eV for the vacancy on Sc1, against hcp Sc (space group P6_3/mmc, ferromagnetic in r²SCAN, unlike the real metal; the moments lower that metal by about 40 meV per Sc atom). The vacancy is set against the supercell relaxed without it, which lies 0.10 eV under the undistorted crystal. The cell's net moment changed by −8.88 μB. A lone vacancy's energy in this crystal may be very different, so nothing here counts as a value. A learned potential (PET-OMat) gave DFT its first guess.", "The remaining notes are on the crystal's structure and ground state.", "The magnetic order is undecided, since the lowest states are too close to rank with confidence. DFT often gives a metal weak moments that the real one lacks, so this one's may not be real."]}, "run_times": {"this_property": ["The learned potential PET-OMat, relaxations of a supercell with a vacancy (63 atoms, 3 defect positions): 47 s on 16 vCPUs (AMD EPYC).", "r²SCAN relaxation in a fixed cell, 5 runs (3×3×3 k-mesh, spin-polarised): from 15 min (63 atoms, 5 steps) to 2.0 h (63 atoms, 10 steps) on 16 vCPUs (Intel Xeon), summing to 5.1 h.", "r²SCAN single point, 7 runs (spin-polarised): from 36 s (32 atoms, 54 k-points) to 34 min (63 atoms, 108 k-points) on 16 vCPUs, summing to 84 min.", "Together these used 105 vCPU-hours.", "Its runs, timed or not, include those on the perfect crystal, but not any shared ones behind its element's energy."]}}